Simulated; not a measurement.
{"formula": "BaLuIO6", "space_group": "P312", "property": "spin–orbit splittings at the band edges", "method": {"name": "r²SCAN with spin–orbit coupling", "program": "dft", "known_error": "In our tests on 11 semiconductors with no atom heavier than tellurium, r²SCAN's split-off energies were typically 5% under the measured ones (in Carrier and Wei, arXiv:cond-mat/0403409), while its gaps are usually too narrow, and its spin splittings have had only one test against measurement (Sakano et al., arXiv:1205.3005)."}, "notes": ["The bands, and so the gap, were made self-consistent with spin–orbit coupling, with no atom moved.", "r²SCAN puts lutetium's filled 4f level too high, so it may form the valence top here or mix into it, where a real crystal's doesn't.", "Coordinates of k are in the reciprocal axes of the conventional cell.", "The remaining notes are on the crystal's structure and ground state.", "The gap in r²SCAN is typically 20 to 30% too narrow, by our tests.", "With spin–orbit coupling a gap in r²SCAN is usually too narrow, so it needn't be nearer the real one than the gap without."], "structure": {"cell": {"a": 5.549, "c": 5.579}, "sites": [["Ba", "1a", 0, 0, 0], ["Lu", "1d", "1/3", "2/3", 0.5], ["I", "1f", "2/3", "1/3", 0.5], ["O", "6l", 0.4007, 0.043, 0.6941]], "relaxed_in": "r²SCAN", "starting_structure": "a guess, made by putting other elements into another crystal's structure, and relaxing or resizing it with learned potentials"}, "values": {"r²SCAN_gap_without_the_coupling_eV": 2.89, "r²SCAN_gap_with_the_coupling_eV": 2.78, "valence_top_at": "near k = (0.33, 0.33, 0.17)", "conduction_bottom_at": "Γ", "valence_spin_splitting_meV": 54, "conduction_spin_splitting_meV": 0, "conduction_spin_splitting_coefficient_α_eV_Å": "under 0.05"}, "ground_state": {"method": "r²SCAN", "program": "dft", "energy_above_hull_meV_per_atom": 0, "magnetic_order": "none"}, "notes_on_the_results": {"notes": ["Without the coupling, neither edge is a threefold level that lies clear of the other bands, so no split-off energy is given.", "Spins at the valence edge: the band's two branches lie 54 meV apart, with their spins along [0 0 1]. The edge is a valley away from the k-points at which time reversal makes them meet, so it has no linear coefficient. Of such points the band comes nearest to the edge at M, 32 meV lower, near which its branches part by 2αk, with α of 0.10 eV Å roughly along [0 3 1], 0.07 along [2 1 0], and next to nothing at right angles to both.", "Spins at the conduction edge: the band's two branches lie within 1 meV of each other. Near Γ they have no splitting that is linear in k, or one with a coefficient under 0.05 eV Å."]}, "run_times": {"this_property": ["r²SCAN+SOC single point with band energies (9 atoms, 4×4×4 k-mesh, with a search for the band edges over many further k-points): 22 s on 16 vCPUs (Intel Xeon)."]}}